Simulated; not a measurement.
{"formula": "Rb2RuCl6", "space_group": "Fm-3m", "property": "a calculation that gave no result", "of": {"calculation": "a calculation of field gradients", "settings": {"element": "Cl", "spin_orbit": false}}, "method": {"name": "a calculation of field gradients, for the crystal as relaxed in r²SCAN+rVV10", "program": "dft"}, "notes": ["The remaining notes are on the crystal's structure and ground state.", "Without a U, the gap in r²SCAN+rVV10 of a compound with moments on an open d shell can be several times too narrow.", "r²SCAN+rVV10 can choose the wrong magnetic order, or give one to a crystal that really has none."], "caution": "The crystal's structure or ground state is in some doubt; see the notes after the results.", "structure": {"cell": {"a": 9.806}, "sites": [["Rb", "8c", 0.25, 0.25, 0.25], ["Ru", "4a", 0, 0, 0], ["Cl", "24e", 0.2383, 0, 0]], "relaxed_in": "r²SCAN+rVV10", "starting_structure": "a calculated one, made by putting other elements into a structure from the Materials Project or the Crystallography Open Database and relaxing it with the learned potential PET-OMat"}, "ground_state": {"method": "r²SCAN+rVV10", "program": "dft", "energy_above_hull_meV_per_atom": 0, "magnetic_order": "ferromagnetic", "kind_of_order_is_decided_in_this_method": false}, "notes_on_the_results": {"notes": ["The electrons settled in another state when they were calculated again.", "The remaining notes are on the crystal's structure and ground state.", "The magnetic order is undecided, since the lowest states are too close to rank with confidence.", "A distortion to a lower symmetry strains the crystal by up to 0.4%, which is averaged out in the structure that is given.", "The ground state leaves out spin–orbit coupling, which is strong on Ru, and can change or remove the moments, and with them the order and any gap."]}, "run_times": {"this_calculation": ["r²SCAN+rVV10 single point with electric field gradients, 3 runs (9 atoms, 196 k-points, spin-polarised): 90 to 99 s each on 4 vCPUs (Intel Xeon), summing to 4.8 min."]}}